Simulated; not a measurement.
{"material": "YH₂ on ZnO(10-10)", "family": "contacts to zinc oxide and gallium oxide", "design": {"semiconductor": "ZnO", "face": "(10-10)", "contact": "YH2"}, "name": "YH₂ on ZnO(10-10)", "semiconductor": "ZnO", "semiconductor_face": "(10-10)", "contact": "YH2", "contact_structure": "relaxed from COD 9009050", "contact_space_group": "Fm-3m", "spin": "none, so any magnetic order is left out", "terminating_element": null, "segregated_element": null, "method": "Periodic cells of alternating semiconductor and contact, each with two interfaces and its own orientation of the contact, which takes the strain. The learned potential PET-MAD chose each cell's endings and arrangement. Our DFT code then relaxed all but the semiconductor's middle in r²SCAN (PAW, 480 eV). A barrier joins r²SCAN's Fermi level to the bulk's HSE06 band edges through the electrostatic potential in that middle, with spin–orbit coupling in the valence edge. It and the interface energy are means of the cell's two interfaces. The interface energy is against the bulk semiconductor and the strained contact, whose strain energy is the learned potential's, at the chemical potentials given, which are in the middle of any range that is left free, and against the pure element for any added atoms. That with no reservoir has each cell at the potentials that favour it least, of those that the two crystals allow. A relaxation has settled once its forces are under 0.12 eV/Å and the next step promises under 0.03 eV, or once they are under 0.35 eV/Å and two steps have gained under 0.03 eV.", "check_against_measurements": {"summary": "This method failed its comparison with measurements on such contacts. Against published electron barriers of 28 contacts on ZnO and β-Ga₂O₃, it was 0.57 eV off (root mean square), and 0.28 eV too low on average. The difference between two contacts was 0.75 eV off, which is worse than the 0.25 eV of predicting none, as it makes barriers vary with the metal far more than measured ones do. Compounds and interface energies are unchecked. That comparison came before the search was made to favour stoichiometric faces, and a rerun of most of its cases was still worse than predicting none. The calculated gaps of ZnO and β-Ga₂O₃ are only 2.50 and 4.19 eV, against a measured 3.35 (as quoted in Allen's thesis, University of Canterbury, 2008) and 4.88 (as quoted by Mock et al., Physical Review B 96, 245205, 2017), so hole barriers are probably too low. So these values are this method's, and aren't known to be a real contact's.", "properties": {}}, "notes": ["every interface is clean and at 0 K; the search lets the outer 3 to 4 Å of each crystal mix, which for a reactive metal can take up most or all of the contact, as that may be only 11 Å thick", "the search is short and can miss the lowest arrangement, and the barriers have no image lowering or band bending", "the k-mesh is shifted to leave out the zone's centre, so states at a band's very edge aren't sampled; a negative barrier means that the Fermi level lies in the band, and its size is rough", "VASP supplied the band edges' small steps from the k-mesh to the true extrema, and the spin–orbit shift", "in choosing the cells, any more or less O than a stoichiometric face has was priced at whichever end of the semiconductor's range of chemical potentials favours it least"], "caution": "Some of these results are doubtful; see the notes after them.", "electron_barrier_eV": -0.11, "hole_barrier_eV": 2.61, "hse06_band_gap_eV": 2.5, "interface_energy_J_per_m2": -4.31, "interface_energy_with_no_reservoir_J_per_m2": -1.51, "values_are": "means over the cells", "cells_without_a_result": 0, "barrier_standard_error_eV": 0.32, "barrier_standard_error_is": "from the difference between a cell's two interfaces", "chemical_potentials_against_the_elements_eV": {"Zn": -1.64, "O": -1.64, "Y": -1.22, "H": -0.61}, "cells": [{"contact_face": "(111)", "contact_strains_percent": [1.7, -5.3], "area_angstrom2": 33.8, "formula": "H26O35Y16Zn30", "electron_barrier_eV": -0.11, "hole_barrier_eV": 2.61, "interface_energy_J_per_m2": -4.31, "rough_electron_barriers_at_the_semiconductors_upper_and_lower_faces_from_the_field_in_its_middle_eV": [-0.42, 0.21], "k_mesh": [6, 6, 1], "largest_force_eV_per_angstrom": 0.069, "relaxation_settled": true, "thickest_mixed_layer_angstrom": 3.4, "contact_atoms": 42, "contact_atoms_over_3.6_angstrom_from_the_semiconductors": 17, "structure_from_the_learned_potential": {"lattice_angstrom": [[3.239, 5.226, 0.0], [-3.239, 5.226, 0.0], [-1.838, -2.035, 37.842]], "species": ["H", "H", "H", "H", "H", "H", "H", "H", "O", "Y", "Y", "Y", "O", "O", "O", "Y", "O", "Zn", "Zn", "Zn", "Zn", "Zn", "O", "O", "O", "O", "Zn", "Zn", "Zn", "O", "Zn", "O", "Zn", "O", "Zn", "O", "Zn", "O", "Zn", "O", "Zn", "O", "Zn", "O", "Zn", "O", "Zn", "O", "Zn", "O", "Zn", "O", "Zn", "O", "Zn", "O", "Zn", "O", "Zn", "O", "Zn", "Zn", "O", "O", "O", "O", "Zn", "Zn", "Zn", "Zn", "O", "Zn", "O", "Y", "O", "Y", "Y", "O", "O", "H", "H", "O", "H", "H", "H", "Y", "Y", "Y", "H", "H", "H", "H", "H", "H", "Y", "Y", "Y", "H", "H", "H", "H", "H", "H", "H", "Y", "Y", "Y"], "cartesian_positions_angstrom": [[-1.678, 7.06, -20.284], [-0.954, 4.88, -20.417], [-1.846, 6.839, -15.827], [1.426, 5.376, -15.74], [-1.895, 3.575, -15.728], [0.317, 3.642, -15.241], [-0.958, 1.877, -14.092], [-0.988, 5.412, -14.059], [-0.695, 8.552, -13.859], [1.24, 5.191, -13.547], [-1.994, 3.494, -12.625], [-1.792, 7.128, -12.277], [0.218, 3.774, -12.244], [0.514, 6.687, -12.008], [-0.057, 0.109, -12.061], [1.531, 5.047, -10.475], [1.729, 2.873, -10.251], [-1.663, 4.735, -9.56], [-0.177, 2.287, -9.203], [-0.13, 7.273, -9.091], [3.211, 5.299, -7.602], [0.028, 5.284, -7.552], [-0.02, 8.498, -7.485], [0.013, 3.295, -7.476], [-1.632, 5.851, -6.557], [1.634, 5.872, -6.537], [1.607, 7.87, -6.528], [-1.626, 7.844, -6.508], [1.623, 5.239, -4.66], [1.619, 3.258, -4.667], [-1.621, 5.236, -4.667], [-1.619, 3.254, -4.678], [0.0, 2.62, -3.74], [0.0, 0.64, -3.74], [0.0, 7.846, -3.74], [0.0, 5.866, -3.74], [0.0, 0.008, -1.87], [0.0, 8.479, -1.87], [0.0, 5.233, -1.87], [0.0, 3.253, -1.87], [1.619, 2.62, -0.935], [-1.619, 5.866, -0.935], [-1.619, 2.62, -0.935], [1.619, 5.866, -0.935], [-1.619, 5.233, 0.935], [-1.619, 3.253, 0.935], [1.619, 5.233, 0.935], [1.619, 3.253, 0.935], [0.0, 7.846, 1.87], [0.0, 5.866, 1.87], [0.0, 2.62, 1.87], [0.0, 0.64, 1.87], [0.0, 5.233, 3.74], [0.0, 3.253, 3.74], [0.0, 0.008, 3.74], [0.0, 8.479, 3.74], [-1.618, 2.623, 4.67], [1.619, 5.867, 4.693], [1.622, 2.623, 4.644], [-1.624, 5.866, 4.666], [-1.672, 5.251, 6.499], [1.609, 5.211, 6.54], [1.653, 3.23, 6.513], [-1.593, 3.259, 6.577], [-0.023, 5.885, 7.45], [-0.037, 0.623, 7.526], [0.025, 7.853, 7.493], [0.008, 2.661, 7.55], [-0.455, 5.034, 9.135], [-2.917, 5.247, 9.36], [-0.012, 8.44, 9.446], [1.272, 3.195, 9.526], [2.406, 5.892, 10.94], [-1.655, 2.806, 11.051], [0.633, 2.998, 11.384], [-2.049, 6.253, 12.053], [0.978, 4.93, 12.329], [0.053, 6.943, 12.286], [-1.232, 4.304, 12.858], [-0.6, 8.124, 13.177], [-0.6, 1.117, 13.546], [-1.173, 8.717, 13.754], [-2.173, 6.644, 14.788], [0.766, 5.159, 14.707], [0.969, 8.401, 15.027], [-0.198, 3.208, 14.988], [-0.18, 10.184, 15.261], [-0.199, 6.803, 15.616], [-1.488, 8.518, 16.201], [2.043, 6.746, 16.015], [-1.348, 4.936, 16.064], [0.423, 5.535, 17.219], [0.132, 9.376, 19.414], [-0.273, 3.203, 17.323], [-1.45, 8.434, 18.409], [1.839, 6.699, 18.371], [-1.37, 4.954, 18.424], [0.75, 4.894, 19.29], [2.178, 8.446, 19.626], [-2.56, 6.674, 19.312], [-0.212, 6.833, 19.143], [-1.561, 8.397, 20.771], [1.887, 6.579, 20.54], [-1.423, 5.043, 20.793], [0.723, 5.087, 21.563], [0.682, 8.38, 21.315], [-2.624, 6.625, 21.762]]}, "structure_relaxed_in_r2scan": {"lattice_angstrom": [[3.239, 5.226, 0.0], [-3.239, 5.226, 0.0], [-1.834, -2.034, 37.773]], "species": ["H", "H", "H", "H", "H", "H", "H", "H", "O", "Y", "Y", "Y", "O", "O", "O", "Y", "O", "Zn", "Zn", "Zn", "Zn", "Zn", "O", "O", "O", "O", "Zn", "Zn", "Zn", "O", "Zn", "O", "Zn", "O", "Zn", "O", "Zn", "O", "Zn", "O", "Zn", "O", "Zn", "O", "Zn", "O", "Zn", "O", "Zn", "O", "Zn", "O", "Zn", "O", "Zn", "O", "Zn", "O", "Zn", "O", "Zn", "Zn", "O", "O", "O", "O", "Zn", "Zn", "Zn", "Zn", "O", "Zn", "O", "Y", "O", "Y", "Y", "O", "O", "H", "H", "O", "H", "H", "H", "Y", "Y", "Y", "H", "H", "H", "H", "H", "H", "Y", "Y", "Y", "H", "H", "H", "H", "H", "H", "H", "Y", "Y", "Y"], "cartesian_positions_angstrom": [[-1.73, 7.02, -20.254], [-0.906, 4.925, -20.408], [-1.881, 6.811, -15.775], [1.403, 5.34, -15.688], [-1.92, 3.52, -15.713], [0.301, 3.559, -15.235], [-0.97, 1.832, -14.098], [-1.015, 5.346, -14.069], [-0.683, 8.513, -13.882], [1.252, 5.129, -13.539], [-2.005, 3.446, -12.631], [-1.8, 7.072, -12.276], [0.215, 3.716, -12.244], [0.487, 6.626, -12.015], [-0.08, 0.063, -12.069], [1.458, 5.012, -10.499], [1.719, 2.832, -10.227], [-1.677, 4.908, -9.539], [-0.143, 2.245, -9.184], [0.065, 7.441, -9.148], [3.211, 5.31, -7.568], [0.017, 5.331, -7.576], [-0.012, 8.533, -7.458], [0.02, 3.31, -7.495], [-1.623, 5.882, -6.544], [1.623, 5.892, -6.538], [1.626, 7.896, -6.535], [-1.623, 7.874, -6.527], [1.62, 5.24, -4.68], [1.618, 3.261, -4.658], [-1.62, 5.242, -4.683], [-1.618, 3.262, -4.662], [0.0, 2.62, -3.74], [0.0, 0.64, -3.74], [0.0, 7.846, -3.74], [0.0, 5.866, -3.74], [0.0, 0.008, -1.87], [0.0, 8.479, -1.87], [0.0, 5.233, -1.87], [0.0, 3.253, -1.87], [1.619, 2.62, -0.935], [-1.619, 5.866, -0.935], [-1.619, 2.62, -0.935], [1.619, 5.866, -0.935], [-1.619, 5.233, 0.935], [-1.619, 3.253, 0.935], [1.619, 5.233, 0.935], [1.619, 3.253, 0.935], [0.0, 7.846, 1.87], [0.0, 5.866, 1.87], [0.0, 2.62, 1.87], [0.0, 0.64, 1.87], [0.0, 5.233, 3.74], [0.0, 3.253, 3.74], [0.0, 0.008, 3.74], [0.0, 8.479, 3.74], [-1.617, 2.628, 4.678], [1.62, 5.877, 4.678], [1.622, 2.625, 4.647], [-1.624, 5.87, 4.66], [-1.649, 5.277, 6.503], [1.618, 5.221, 6.532], [1.672, 3.25, 6.505], [-1.563, 3.281, 6.571], [0.007, 5.925, 7.425], [-0.029, 0.641, 7.506], [0.048, 7.896, 7.5], [0.04, 2.666, 7.534], [-0.463, 5.067, 9.096], [-2.947, 5.297, 9.372], [0.025, 8.5, 9.438], [1.296, 3.079, 9.551], [2.442, 5.835, 10.976], [-1.662, 2.776, 11.073], [0.643, 2.981, 11.361], [-2.098, 6.278, 12.24], [0.936, 4.916, 12.365], [0.031, 6.925, 12.261], [-1.279, 4.285, 12.688], [-0.6, 8.13, 13.213], [-0.748, 1.139, 13.611], [-1.203, 8.708, 13.765], [-2.1, 6.472, 14.522], [0.687, 5.126, 14.666], [0.955, 8.39, 14.985], [-0.188, 3.163, 15.139], [-0.208, 10.161, 15.322], [-0.264, 6.768, 15.622], [-1.479, 8.543, 16.233], [1.98, 6.697, 16.066], [-1.377, 4.89, 16.093], [0.336, 5.604, 17.266], [0.066, 9.449, 19.544], [-0.292, 3.185, 17.446], [-1.421, 8.4, 18.404], [1.842, 6.675, 18.355], [-1.405, 4.928, 18.395], [0.717, 4.856, 19.248], [2.214, 8.403, 19.686], [-2.533, 6.654, 19.228], [-0.126, 6.913, 19.521], [-1.582, 8.37, 20.778], [1.919, 6.488, 20.482], [-1.453, 4.979, 20.808], [0.695, 5.058, 21.472], [0.661, 8.341, 21.304], [-2.658, 6.578, 21.681]]}}], "notes_on_the_results": {"notes": ["in cell 1 one or more of the contact's atoms have at least four O neighbours, as in their oxide, which the mixed layer's thickness can miss; the barrier is that of this reacted interface", "in cell 1 the two interfaces together hold much more O than the semiconductor's formula gives, as the search could add and remove atoms; a real contact with less O to draw on could have another barrier", "at electron barriers under 0.37 eV the Fermi level is inside r²SCAN's own conduction band, whose electrons may hold the barrier up", "in its cell the two crystals have mixed, so the interface isn't abrupt: the barrier there is that of the mixed layer found, and not of the contact's own crystal and face, and the interface energy includes the heat of that reaction, as far as this thin cell and short search let it go", "the search could add or remove atoms at the chemical potentials given, as if from a reservoir, and the interface energy includes what that gained; had the two crystals been their only source, with pure elements left over, the same cells would give −1.51 J/m², or less if those elements reacted in turn"]}, "run_times": ["structure search with the learned potential PET-MAD, 3 runs (107 to 192 atoms): 646 to 1,292 s each on 16 vCPUs (AMD EPYC).", "r²SCAN relaxation in our DFT code (107 atoms): 87 s on 16 vCPUs (Intel Xeon).", "r²SCAN single point in our DFT code (107 atoms): 402 s on 16 vCPUs (Intel Xeon)."]}